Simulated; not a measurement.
{"formula": "Ga4AsP3", "space_group": "P-43m", "property": "point defect", "of": {"defect": "interstitial H"}, "method": {"name": "r²SCAN supercell at one k-point, searched from several starting structures in PBEsol, corrected for its size, and set against HSE06's band edges", "program": "VASP 6.6.1, with our DFT code for the band edges and the permittivity, and pydefect 0.10.1 for the correction", "known_error": "Hydrogen's levels were 0.07 eV from measured ones on average in eight semiconductors; formation energies were 0.5 eV off for Schottky and Frenkel pairs, nearly all in halides, and a like calculation of neutral oxygen vacancies was 0.8 eV off."}, "notes": ["Charges from +1 to −1 were calculated, in a supercell of 48 atoms whose images lie 9.5 Å apart. There, at one mean-value k-point, away from Γ, VASP relaxed twelve defect structures with PBEsol, and then, with r²SCAN, the best at each charge that the defect held. A relaxation stops, often at its first step in the second functional, once it is predicted to gain under 4 meV more in the first or 8 meV in the second, and that gain is counted. One that runs out of steps may have up to 50 meV left. The size correction (after Kumagai and Oba) uses a static permittivity of 11.8.", "H₂ is taken as no richer than at 1000 K and 1 bar, and all else is at 0 K.", "Only its likeliest places were calculated, so a lower one may have been missed. Only the nearest neighbours are listed, so longer bonds may be left out.", "The remaining notes are on the crystal's structure and ground state.", "The gap in r²SCAN is typically 20 to 30% too narrow, by our tests."], "values": {"host_band_gap_eV": 1.94, "stable_charges": [1, -1], "transition_levels": [{"charges": "+1/-1", "above_valence_band_eV": 1.11, "below_conduction_band_eV": 0.83}], "formation_energy_with_fermi_level_at_valence_band_top_eV": {"+1": 1.19, "0": 2.92, "-1": 3.41}, "formation_energy_with_fermi_level_in_mid_gap_eV": 2.16, "growth_for_these_energies": {"favours_the_defect": "most", "chemical_potentials_from_elements_at_0_K_eV": {"H": -0.71}, "in_equilibrium_with": ["H₂ gas at 1000 K and 1 bar"]}}, "structure": {"cell": {"a": 5.505}, "sites": [["Ga", "4e", 0.2542, 0.2542, 0.2542], ["As", "1a", 0, 0, 0], ["P", "3c", 0, 0.5, 0.5]], "relaxed_in": "r²SCAN", "starting_structure": "an ordered model of a disordered alloy, made by putting other elements into a structure from the Materials Project or the Crystallography Open Database and relaxing it with the learned potential PET-OMat"}, "ground_state": {"method": "r²SCAN", "program": "our DFT code", "energy_above_hull_meV_per_atom": 6, "magnetic_order": "none"}, "notes_on_the_results": {"notes": ["Aligned by the mean electrostatic potential, HSE06's valence-band top lies 0.23 eV below r²SCAN's, and its conduction-band bottom 0.14 eV above r²SCAN's, whose gap is 1.58 eV with the supercell's settings. Unless it is said below, a deep level stays put while those edges move, so its depth changes by that edge's shift.", "The level (+1/−1) takes more than one electron at once (negative U), and there the charge 0 lies 0.62 eV higher.", "At a charge of +1, it has 1 P at 1.42 Å. At a charge of −1, it has 1 Ga at 1.74 Å."]}, "run_times": {"this_property": ["Our DFT code, r²SCAN single point (8 atoms, 54 k-points): 8 s on 4 vCPUs (AMD EPYC).", "Our DFT code, HSE06 single point with band energies (8 atoms, 54 k-points, bands at 1 k-point): 14 s on 16 vCPUs (AMD EPYC).", "Our DFT code, r²SCAN single point with band energies (8 atoms, 108 k-points, bands at 4 k-points): 9 s on 4 vCPUs (AMD EPYC).", "Our DFT code, r²SCAN DFPT Γ-point phonons, permittivity and Born charges with their ground state (8 atoms, 5×5×5 k-mesh, 7×7×7 k-mesh for the density and further k-points of its own for the field's response): 32 s on 16 vCPUs (AMD EPYC).", "pydefect, finite-size charge corrections, 12 runs: 2 s each on 4 vCPUs (AMD EPYC), summing to 24 s.", "Its runs, timed or not, include those on the perfect crystal, and any on an element, but not those behind its hull of competing phases."]}}